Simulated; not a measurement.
{"formula": "KErTe2", "space_group": "R-3m", "property": "lattice thermal conductivity", "of": {"temperature_K": 600}, "method": {"name": "the phonons' Boltzmann equation with three-phonon, four-phonon and isotope scattering, and wave-like tunnelling between branches, on forces from r²SCAN+rVV10", "program": "Our DFT code, phono3py 4.13 and FourPhonon 1.3, with our own scripts for the force constants", "known_error": "In our tests near 300 K, some in PBEsol, crystals that were too anharmonic for this method or had imaginary modes came out at 0.3 to 4 times the measured value."}, "notes": ["The 4f levels of Er, which scatter phonons and hold heat in a real crystal, are left out.", "Wavevectors q are in the reciprocal axes of the conventional cell.", "Our tests of these vibrations against measurement had no crystal with a partly filled 4f shell in the core.", "The values leave out spin–orbit coupling.", "The remaining notes are on the crystal's structure and ground state.", "Er is calculated as trivalent, with its 4f electrons held in the core, so their moment and levels are left out. Its PAW file is pslibrary's, regenerated with an added f projector that was set by agreement with VASP.", "The gap in r²SCAN+rVV10 is typically 20 to 30% too narrow, by our tests.", "With spin–orbit coupling a gap in r²SCAN+rVV10 is usually too narrow, so it needn't be nearer the real one than the gap without.", "The ground state's values with spin–orbit coupling are our DFT code's without it, plus the changes that VASP finds in r²SCAN, since our DFT code can't add it with our PAW files that hold 4f electrons in the core."], "caution": "Some of these results are doubtful; see the notes after them.", "values": {"conductivity_W_per_m_K": null}, "structure": {"cell": {"a": 4.42, "c": 24.286}, "sites": [["K", "3a", 0, 0, 0], ["Er", "3b", 0, 0, 0.5], ["Te", "6c", 0, 0, 0.2365]], "relaxed_in": "r²SCAN+rVV10", "starting_structure": "a measured one from the Crystallography Open Database"}, "ground_state": {"method": "r²SCAN+rVV10", "program": "our DFT code", "energy_above_hull_meV_per_atom": 0, "magnetic_order_without_4f_moments": "none"}, "notes_on_the_results": {"notes": ["The conductivity isn't settled, since in displacements as large as thermal motion's at 600 K the cubic forces are 31.0% of the harmonic ones, and we trust force constants of the lattice at rest only up to 30%. Its phonons' widths are on average 3.4% of their frequencies. The fitted force constants give no imaginary phonon.", "The solution itself came to 1.47 W/(m K), as a mean over directions. That and the figures below may be far off, and count as no values. In our tests, crystals that were too anharmonic mostly came out at 0.4 to 0.9 times their measured conductivities, but CuI at 4 times. The force constants were fitted to the forces in 108 randomly displaced supercells, with Born charges found by perturbation theory in our DFT code with r²SCAN.", "By direction, the solution came to 1.72 W/(m K) in the plane of a and b, and 0.98 along c.", "The heat capacity is 1.20 MJ/(m³ K). In displacements as large as classical thermal motion's, the cubic forces are 31% of the harmonic ones. The strongest bonds set that figure, which says little of a loosely held atom. Over all the modes, most of which carry little heat, the phonons' widths are on average 3.4% of their frequencies, and would be 2.1% without four-phonon scattering. Four-phonon collisions make 20% of the scattering of those that carry the heat.", "Half of the heat is carried by phonons below 51 cm⁻¹, and nine tenths below 109, in a spectrum that reaches 173. Half is carried by free paths of over 8.7 nm, in modes that hold 6.2% of the heat capacity. Half is carried by phonons that are faster than 1.4 km/s, and half by those that live longer than 6.2 ps. These medians follow whichever modes still carry the heat, so more scattering can raise them.", "By frequency, in steps of 20 cm⁻¹ from zero, the shares of the heat are 13, 20, 29, 13, 9, 10 and 4%, with 2% above 140. By branch, counted from the lowest at each wavevector, the first 6 carry 23, 25, 28, 4, 5 and 5%, and the other 6 together 11%.", "These are the 8 modes with the largest shares of the heat on this mesh of 3,969 wavevectors, each with its number of equivalent wavevectors, its frequency, speed and lifetime, and their joint share: branch 3 at q = (1/21, 0, 0), ×6, 14 cm⁻¹, 3.5 km/s, 23 ps, 1.6%; branch 1 at q = (0, 1/21, 1/3), ×6, 12 cm⁻¹, 1.9 km/s, 76 ps, 1.5%; branch 2 at q = (1/21, 0, 1/3), ×6, 11 cm⁻¹, 1.9 km/s, 67 ps, 1.4%; branch 2 at q = (1/21, 0, 0), ×6, 9 cm⁻¹, 2.2 km/s, 41 ps, 1.1%; branch 3 at q = (0, 0, 1/3), ×2, 14 cm⁻¹, 3.0 km/s, 44 ps, 1.0%; branch 1 at q = (1/21, 0, 1/3), ×6, 10 cm⁻¹, 1.6 km/s, 50 ps, 0.7%; branch 3 at q = (1/21, 1/21, 0), ×6, 24 cm⁻¹, 3.3 km/s, 13 ps, 0.6%; branch 3 at q = (0, 1/21, 1/3), ×6, 19 cm⁻¹, 2.9 km/s, 13 ps, 0.6%. The modes nearest Γ also stand for the longer waves that the mesh misses, so their shares, and those of the lowest frequencies, depend on the mesh. The four-phonon rates are sampled at random, so the lifetime and share of a mode that is scattered mostly that way can be far off.", "It would be 32% higher without four-phonon scattering, 1% higher with one isotope of each element, and 1% lower by relaxation times, which treat every collision as resisting the flow. Tunnelling between modes gives 8% of it, or 0.12 W/(m K), which is left out of the shares of the heat above. Our own correction for the longest sound waves, which phono3py's mesh samples poorly, gives 4% of the conductivity. In grains of 100 nm, whose walls scatter every phonon, it is 1.30 W/(m K), or 88% as much. That includes 0.12 W/(m K) of tunnelling, which was calculated again with the walls' scattering added to the modes' widths. Of the heat in those grains, tunnelling aside, half is carried below 54 cm⁻¹ and nine tenths below 111, and the lowest three branches carry 72%. With tunnelling, the conductivity within such a grain is 1.54 W/(m K) along a, 1.54 along b and 0.84 along c. Tunnelling isn't calculated again for the mean values without four-phonon scattering and with one isotope of each element, but is held at 0.12 W/(m K).", "By the fitted force constants, the lowest optical mode at Γ is 92 cm⁻¹, moving the atoms mostly perpendicular to c, with 52% of its kinetic energy on K and 42% on Er; and the lowest mode of the waves that double the cell, at q = (0, 0, 3/2), is 30 cm⁻¹, moving the atoms mostly perpendicular to c, with 53% of its kinetic energy on Te and 47% on Er. Under 40 cm⁻¹ the fit can be off by tens of cm⁻¹, and can hide a weak instability. A mode can be low because its atoms are heavy, so these shares needn't show which atom is held most loosely.", "A separate calculation of its harmonic spectrum, by frozen waves, found no imaginary mode at its own wavevectors.", "The remaining notes are on the crystal's structure and ground state.", "The ground state's band edges weren't searched for again with spin–orbit coupling, so its gap with that may be too wide."]}, "run_times": {"this_property": ["Drawing of randomly displaced supercells: 1 s on 4 vCPUs (AMD EPYC).", "Our DFT code, r²SCAN+rVV10 single point, 58 runs: from 10 s (32 atoms, 6 k-points) to 24 s (32 atoms, 18 k-points) on 16 vCPUs (AMD EPYC), summing to 13 min.", "Our DFT code, r²SCAN+rVV10 single point, 54 runs: from 12 s (16 atoms, 2×2×2 k-mesh) to 29 s (32 atoms, 4 k-points) on 4 vCPUs (AMD EPYC), summing to 19 min.", "Our DFT code, r²SCAN DFPT permittivity and Born charges with their ground state (4 atoms, 108 k-points, 864-point k-mesh for the field's response in a reduced basis, 1,176-point k-mesh for the sum of the electric susceptibility): 3.9 min on 4 vCPUs (AMD EPYC).", "phono3py and FourPhonon, phonon Boltzmann transport with three-phonon scattering and randomly sampled four-phonon processes, after a fit of force constants to given forces (4 atoms, 3,969 three-phonon q-points): 4.0 min on 16 vCPUs (AMD EPYC).", "Together these used 6.1 vCPU-hours."]}}